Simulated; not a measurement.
{"formula": "AgCd2GaS4", "space_group": "Pmn2_1", "property": "relaxed structure and ground state", "method": {"name": "LDA", "program": "dft", "in_general": "The crystal is relaxed with density functional theory in a plane-wave PAW code, using LDA, the local density approximation, with spin. DFT starts from a learned potential's guess (PET-MAD or PET-OMat) where that lies near the starting structure, and from the starting structure too where the guess goes far. A few collinear magnetic orders are tried wherever a moment survives, and the relaxation keeps the starting symmetry unless such an order lowers it. All this is at 0 K, for perfectly ordered crystals, without zero-point energy, spin–orbit coupling, a Hubbard U or long-range dispersion forces.", "caveats": ["Its PAW files were made for PBE, and in tests two programs' LDA formation energies typically differed by 0.01 eV per atom, and by 0.02 in oxides."]}, "values": {"volume_Å3_per_atom": 22.03, "density_g_per_cm3": 5.0, "formation_energy_eV_per_atom": -0.582, "band_gap_eV": 0.98, "least_direct_gap_eV": 0.98, "magnetic_order": "none"}, "structure": {"cell": {"a": 7.958, "b": 6.805, "c": 6.507}, "sites": [["Ag", "2a", 0, 0.1578, 0], ["Cd", "4b", 0.2473, 0.3258, 0.4964], ["Ga", "2a", 0, 0.8242, 0.5012], ["S", "2a", 0, 0.1367, 0.6209], ["S", "2a", 0, 0.825, 0.1533], ["S", "4b", 0.2376, 0.6753, 0.6134]], "relaxed_in": "LDA", "starting_structure": "a measured one from the Crystallography Open Database", "before_relaxation": {"space_group": "Pmn2_1", "cell": {"a": 8.139, "b": 6.939, "c": 6.601}, "sites": [["Ag", "2a", 0, 0.161, 0], ["Cd", "4b", 0.2477, 0.3264, 0.4972], ["Ga", "2a", 0, 0.8257, 0.5002], ["S", "2a", 0, 0.1394, 0.6132], ["S", "2a", 0, 0.8222, 0.1461], ["S", "4b", 0.2357, 0.6725, 0.6132]]}}, "measured": ["Measured at an unlisted temperature: a = 8.139 Å, b = 6.939 Å and c = 6.601 Å (Pervukhina et al., Acta Crystallographica E, 2005; COD 2205826). The relaxed volume is 5.5% smaller. In the measured cell, the relaxed fractional coordinates put every atom within 0.05 Å of its measured place."], "notes_on_the_results": {"notes": ["Relaxed AgCd₂GaS₄: space group Pmn2_1, 16 atoms in the primitive cell, 22.03 Å³ per atom, 5.00 g/cm³", "Neighbours: Ag has 4 S (2 at 2.47 and 2 at 2.49 Å) [AgS₄ tetrahedron, angles 107 to 114°]. Cd has 4 S (1 at 2.48, 2 at 2.49 and 1 at 2.50 Å) [CdS₄ tetrahedron]. Ga has 4 S (2 at 2.26 and 2 at 2.27 Å) [GaS₄ tetrahedron]. S1 has 1 Ga at 2.26 Å, 1 Ag at 2.47 Å and 2 Cd at 2.49 Å. S2 has 1 Ga at 2.26 Å, 1 Ag at 2.47 Å and 2 Cd at 2.48 Å. S3 has 1 Ga at 2.27 Å, 1 Ag at 2.49 Å and 2 Cd at 2.49 and 2.50 Å. The shortest Ag–Cd distance is 3.86 Å, Cd–Ga 3.92 Å, Cd–Cd 3.94 Å and Ag–Ga 3.96 Å.", "Formation energy: −0.582 eV per atom, from fcc Ag (space group Fm-3m), hcp Cd (space group P6_3/mmc), α-Ga (space group Cmce) and orthorhombic S₈ (space group Fddd).", "Magnetism: no moments survive from a start with parallel spins.", "Band gap (LDA): 0.98 eV, direct, at Γ."]}, "run_times": {"this_calculation": ["LDA single point, 3 runs (16 atoms): from 27 s (36 k-points, spin-polarised) to 39 s (128 k-points) on 4 vCPUs (Intel Xeon), summing to 1.7 min.", "LDA relaxation, 2 runs (16 atoms): 27 s (54 k-points, 2 steps) and 31 s (36 k-points, 5 steps) on 4 vCPUs (Intel Xeon).", "LDA single point with band energies (16 atoms, 72 k-points, bands at 92 k-points): 15 s on 16 vCPUs (AMD EPYC).", "LDA single point with band energies (16 atoms, 72 k-points, bands at 4 k-points): 22 s on 4 vCPUs (AMD EPYC).", "Together these used 16 vCPU-minutes."]}}